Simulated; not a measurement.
{"formula": "ScHfFeCo", "space_group": "P4mm", "property": "magnetic ground state among collinear orders", "method": {"name": "r²SCAN", "program": "dft", "known_error": "On metals of V to Ni other than oxides and halides in our tests, it told rightly whether a magnet has a net moment or is an antiferromagnet in 82 of 96, made strong magnets' net moments 14% too large on average, and gave moments to 13 of 22 that have no magnetic order. Its competing phases and elements may have used any of our builds. Put on one zero, their energies agreed within 0.13 meV per atom in nine of ten, but about one magnetic run in fifty ended in another state."}, "notes": ["The moments are spins alone, and a site's is that within a sphere whose radius is about 0.4 of its atom's shortest bond.", "The values with spin–orbit coupling rest on a further run, with no atom moved and the spins started along c. All the others leave it out.", "The polarisation is averaged over about 0.1 eV.", "Moments that are too large can reverse the polarisation's sign, as they do in iron.", "r²SCAN puts the magnetic metals Cr, Fe and Co too low in energy beside many of their compounds, so one that has been made can seem unstable, most of all where that element is among its competing phases.", "In our tests r²SCAN made most magnetic metals' net moments too large, a few by over half. A weak moment can be several times too large, and even a large one may not be real."], "caution": "Some of these results are doubtful; see the notes after them.", "values": {"magnetic_order": "ferrimagnetic", "kind_of_order_is_decided_in_this_method": false, "net_moment_μB_per_formula_unit": 0.19, "magnetisation_T": 0.036, "site_moments_μB": {"Sc": -0.06, "Hf": -0.04, "Fe": -0.6, "Co": 1.12}, "spin_polarisation_at_fermi_level_percent": 30, "with_spin_orbit": {"sizes_of_spin_moments_μB": {"Fe": 0.59, "Co": 1.12}, "net_spin_moment_μB_per_formula_unit": 0.2}, "without_it_on_the_same_k_points": {"sizes_of_spin_moments_μB": {"Fe": 0.59, "Co": 1.12}, "net_spin_moment_μB_per_formula_unit": 0.2}, "list_of_orders": [{"order": "the ground state's order (spins opposed in all of the Co–Fe pairs at 3.01 Å, none of the Fe–Fe pairs at 3.14 Å and none of the Co–Co pairs at 6.23 Å)", "energy_meV_per_magnetic_atom": 0}, {"order": "spins opposed in all of the Co–Co pairs at 6.23 Å (0.1 μB on Fe)", "energy_meV_per_magnetic_atom": 3.3}, {"order": "spins opposed in none of the Co–Fe pairs at 3.01 Å, half of the Fe–Fe pairs at 3.14 Å and none of the Co–Co pairs at 6.23 Å (0.9 μB on Fe)", "energy_meV_per_magnetic_atom": 16.1}]}, "structure": {"cell": {"a": 3.14, "c": 6.232}, "sites": [["Sc", "1a", 0, 0, 0], ["Hf", "1a", 0, 0, 0.4929], ["Fe", "1b", 0.5, 0.5, 0.2565], ["Co", "1b", 0.5, 0.5, 0.74]], "relaxed_in": "r²SCAN", "starting_structure": "a calculated one from the Alexandria database"}, "ground_state": {"method": "r²SCAN", "program": "dft", "energy_above_hull_meV_per_atom": 93}, "notes_on_the_results": {"notes": ["Another order lies about as low in the rougher runs, and the net moment is small, so the kind of order isn't decided.", "By their coarse meshes of k-points, the list's energies can be several meV off.", "Spins are opposed in all of the Co–Fe pairs at 3.01 Å and in none of the Co–Co pairs at 3.14 Å.", "This is the lowest state found from 19 collinear starts. The list's distances and energies, per Fe or Co atom, are from rougher runs with fewer k-points, on the structure relaxed from parallel spins. With the two compared states relaxed and with the full k-points, this state lies 50 meV per Fe or Co atom below parallel spins. The list leaves out further states, from +37 up."]}}